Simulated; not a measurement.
{"formula": "Cs3ScV2O8", "space_group": "P-3m1", "property": "band gap under pressure", "method": {"name": "r²SCAN, from cells of slightly less and more volume with the shape and atoms relaxed, at 0 K", "program": "dft", "known_error": "In our tests of r²SCAN on nine mostly stiff crystals without moments, the gap's dE/d ln V was on average 1.0 eV from the measured one and its dE/dP 7 meV per GPa, though a soft crystal's error per GPa can be many times that."}, "notes": ["The remaining notes are on the crystal's structure and ground state.", "In a chromate or an alkali metal's vanadate, the gap in r²SCAN can be too wide, as four were by 15 to 23% in our tests."], "caution": "Some of these results are doubtful; see the notes after them.", "values": {"gap_slope_with_pressure_meV_per_GPa": 9.1, "gap_slope_with_log_volume_eV": -0.5, "least_direct_gap_slope_with_log_volume_eV": -1.15, "hydrostatic_bulk_modulus_GPa": 54.6}, "structure": {"cell": {"a": 5.914, "c": 8.339}, "sites": [["Cs", "1a", 0, 0, 0], ["Cs", "2d", "1/3", "2/3", 0.2577], ["Sc", "1b", 0, 0, 0.5], ["V", "2d", "1/3", "2/3", 0.7058], ["O", "2d", "1/3", "2/3", 0.9055], ["O", "6i", 0.1721, 0.8279, 0.6426]], "relaxed_in": "r²SCAN", "starting_structure": "a calculated one, made by putting other elements into a structure from the Materials Project or the Crystallography Open Database and relaxing it with the learned potential PET-OMat"}, "ground_state": {"method": "r²SCAN", "program": "dft", "energy_above_hull_meV_per_atom": 0, "band_gap_eV": 3.54, "magnetic_order": "none"}, "notes_on_the_results": {"notes": ["With 2% less and more volume (steps of 0.02 in ln V), and the shape and atoms relaxed, the pressure changes by +1.16 and −1.02 GPa, which is a bulk modulus of 54.6 GPa. Each 1% of volume changes a by 0.18% and c by 0.64%.", "The r²SCAN gap changes by +9 meV when squeezed and by −11 meV when stretched, so dE/d ln V is −0.50 eV and dE/dP is 9.1 meV per GPa.", "The least direct gap changes by +23 meV when squeezed and by −23 meV when stretched, so its dE/d ln V is −1.15 eV and its dE/dP is 21.1 meV per GPa.", "A slope of under 1 eV in the volume is within the method's error, so even its sign is unsure."]}, "run_times": {"this_property": ["r²SCAN relaxation in a fixed cell, 5 runs (14 atoms, 240 k-points): from 10 s (2 steps) to 20 s (6 steps) on 16 vCPUs (Intel Xeon), summing to 67 s.", "r²SCAN single point with band energies, 3 runs (14 atoms, 36 k-points, bands at 37 k-points): 7 to 8 s each on 4 vCPUs (AMD EPYC), summing to 23 s.", "Together these used 19 vCPU-minutes."]}}